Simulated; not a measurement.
{"capacitor": "A film of polar (Pca2₁) ZrO₂ (111), 6 cation planes thick, at the polar bulk's lattice, between Ni(111) electrodes", "model": "It's a periodic stack at 0 K, which starts as one domain with abrupt, coherent interfaces, though the search may move their outermost anions. One slab of the electrode joins the film's top to the next image's bottom, which shorts the capacitor. The cell's area is 45.7 Å², each plane has 4 of the film's cations, and the electrodes are strained onto it. Unless a change is named, the film starts stoichiometric, with each face ending in a whole plane of O, one for each outermost cation. Its polar axis is at about 55° to its normal. Polarisation is counted from the cubic fluorite's, with every O kept between its two planes of cations.", "method": "Plane-wave PAW DFT in VASP 6.6.1 at 520 eV, with 4 irreducible k-points, Gaussian smearing of 0.15 eV and collinear spin. For each face the learned potential PET-MAD proposed structures, from a basin-hopping search of the registry and the outermost atoms' places, at one orientation of the electrode. Where it found several low ones, they were ranked by three DFT steps each, in a film of 4 cation planes whose middle was held as in the bulk. The whole stack's atoms and its third cell vector were then relaxed in r²SCAN+rVV10, with PET-MAD proposing the steps. Every other method is a single point on that structure. A barrier is the distance from the Fermi level to the film's band edge, extrapolated to its outermost cations along the straight line of the electrostatic potential at its middle's atoms, whose slope is the field. In a polar (001) fluorite that line is fitted with a tail from each face, which falls to 31% a plane, so its field is the one that the middle would have without the faces' distortions. r²SCAN+rVV10's edges are those of a crystal that repeats the film's middle, on a Γ-centred mesh and without spin–orbit coupling. Each other method's edges are those, moved by its difference from r²SCAN+rVV10 in the bulk. r²SCAN+rVV10, PBEsol, LDA and RPBE, whose gaps are too small, are each self-consistent in the whole stack. The values with HSE06's edges keep r²SCAN+rVV10's potential and Fermi level in the stack. The polarisation is the Berry phase of the crystal that repeats the middle, and the displacement field adds the electrons' response to the film's field, by PBEsol's optical permittivity. A layer's offset is null where it lacks a fifth or more of the bulk's anions. A contact is a pair within 1.2 times the sum of its covalent radii, and isn't a bond where anions lie between two metals.", "known_errors": "These ideal interfaces miss our marks against measured ones, which are rough, oxidised and full of defects. Our 52 barriers with HSE06's edges are a mean of 0.6 eV (28%) off, counting three that we couldn't calculate as wholly wrong, and their changes between electrodes 0.47 eV (94%), with 71% of signs right. In GaN the Fermi level always came out too near the valence band, by up to 1.2 eV. In our own tests, HSE06 in the whole stack differed from its edges alone by a mean of 0.15 eV, and by up to 0.7 (25%). An electrode twice as thick moved two stacks' barriers by up to 0.07 eV (3%), and Quantum ESPRESSO matched VASP's PBEsol barriers to a mean of 0.01 eV (under 1%). The barriers' changes on switching also miss our mark. Eight are a mean of 0.7 eV (130%) from measured ones, which is worse than guessing no change. SrRuO₃'s screening length on BaTiO₃ is 2.1 and 3.4 times two measured ones. An electrode twice as thick moved two stacks' changes by 0.05 eV (14 and 10%). Faces of nearly the same energy can have very different barriers, and the search can miss a lower one. Between HfO₂, Hf₀.₅Zr₀.₅O₂ and ZrO₂ on one electrode, beyond the usual shift between those films, 30% of the barriers differed by over 0.25 eV (14% of their mean), and the worst by 2.5 eV, which can reverse the change on switching. So such a difference may come from the face that was found, and not from the film or electrode.", "numerical_checks": "The relaxation took 12 DFT points, and left a largest force of 0.029 eV/Å. A finer k-mesh moves PBEsol's barriers by up to 0.001 eV (0.0% of its gap), and the voltage across the film from 0.047 to 0.047 V (by 0%).", "the_film's_bulk": {"lattice": "stress-free", "atoms_in_its_cell": 12, "that_cell's_r²SCAN+rVV10_edges_A": [5.269, 5.059, 5.081], "angles_deg": [90.0, 90.0, 90.0], "gaps_eV": {"r²SCAN+rVV10": 4.39, "PBEsol": 3.83, "LDA": 3.79, "RPBE": 3.93, "TASK": 5.1, "HSE06": 5.53}, "the_polar_phase's_r²SCAN+rVV10_polarisation_across_the_film_uC_per_cm2": 31.7, "its_PBEsol_optical_permittivity": 5.53}, "the_electrodes": {"crystal": "fcc Ni", "face": "Ni(111)", "r²SCAN+rVV10_bulk_a_b_c_A": [3.469, 3.469, 3.469], "principal_strains_to_fit_the_film_percent": [0.0, -2.6], "atomic_planes": 5, "atoms_in_its_first_plane": {"Ni": 9}}, "on_switching": {"about": "The downward state is the upward one inverted. Each polarity has its own lowest interfaces, so these include any change in their bonding or registry, which a real electrode may not follow. The effective screening length is ε₀ times the barrier's change over the displacement field's, and is negative where that bonding outweighs the imperfect screening.", "either_electrode": {"electron_barrier_with_the_polarisation_pointing_away_less_towards_it_eV": {"r²SCAN+rVV10": -0.11, "PBEsol": -0.05, "LDA": -0.03, "RPBE": -0.07, "the_methods_agree_in_sign": "too close to tell", "PBEsol_on_a_finer_k-mesh": -0.05}, "r²SCAN+rVV10_effective_screening_length_A": -0.015}}, "polarised_upwards": {"outcome": "It stays polar, with 105% of the bulk's polarisation across its middle.", "between_the_outermost_cation_planes_A": 14.81, "barriers_at_the_bottom_and_top_eV": {"HSE06's edges on r²SCAN+rVV10's line-up": {"for_electrons": [1.79, 1.9], "for_holes": [3.73, 3.62]}, "r²SCAN+rVV10": {"for_electrons": [1.38, 1.49], "for_holes": [3.0, 2.89]}, "PBEsol": {"for_electrons": [1.3, 1.34], "for_holes": [2.52, 2.47]}, "LDA": {"for_electrons": [1.29, 1.32], "for_holes": [2.49, 2.46]}, "RPBE": {"for_electrons": [1.31, 1.38], "for_holes": [2.61, 2.54]}, "PBEsol_on_a_finer_k-mesh": {"for_electrons": [1.3, 1.34], "for_holes": [2.52, 2.47]}}, "upward_field_in_the_film_MV_per_cm": {"r²SCAN+rVV10": 0.8, "PBEsol": 0.3, "LDA": 0.2, "RPBE": 0.5}, "r²SCAN+rVV10_in_the_middle": {"upward_polarisation_of_its_structure_at_no_field_uC_per_cm2": 33.1, "upward_displacement_field_uC_per_cm2": 33.5, "strain_across_the_film_percent": 0.0}, "r²SCAN+rVV10_cation_planes_from_the_bottom": {"height_A": [0.0, 2.96, 5.93, 8.89, 11.86, 14.81], "cations'_offset_above_their_layer's_anions_A": [0.16, 0.17, 0.18, 0.17, 0.18, 0.2], "that_offset_in_the_bulk_A": [0.17, 0.17, 0.17, 0.17, 0.17, 0.17], "states_at_the_Fermi_level_per_eV_and_cation": [0.037, 0.0023, 0.00016, 0.00018, 0.003, 0.063], "cations'_mean_Bader_charge_e": [2.59, 2.68, 2.68, 2.68, 2.68, 2.52]}, "r²SCAN+rVV10_interfaces": {"bottom": {"outermost_cations_to_the_electrode's_first_plane_A": 2.72, "that_plane's_buckling_A": 0.37, "outermost_non-metals'_heights_beyond_those_cations_A": {"O": [0.58, 0.72, 0.83, 1.28]}, "contacts_from_the_film_to_the_electrode": [{"pair": "O–Ni", "per_nm2": 13.1, "shortest_and_mean_A": [1.93, 2.03]}, {"pair": "Zr–Ni", "per_nm2": 28.4, "shortest_and_mean_A": [2.86, 3.14]}], "Bader_charge_of_the_electrode's_nearer_half_e_per_nm2": 1.45, "outermost_non-metals'_mean_Bader_charges_e": {"O": -1.27}, "mean_moment_in_the_electrode's_first_plane_muB": 0.75, "search": "PET-MAD relaxed 192 structures, and DFT tried 4. In J/m² over the chosen one they had 0.00, 0.02, 0.00, 0.07 in r²SCAN+rVV10, roughly, and 0.00, 0.00, 0.03, 0.13 on PET-MAD."}, "top": {"outermost_cations_to_the_electrode's_first_plane_A": 2.59, "that_plane's_buckling_A": 0.28, "outermost_non-metals'_heights_beyond_those_cations_A": {"O": [-0.22, 0.47, 0.91, 0.92]}, "contacts_from_the_film_to_the_electrode": [{"pair": "O–Ni", "per_nm2": 10.9, "shortest_and_mean_A": [1.97, 2.03]}, {"pair": "Zr–Ni", "per_nm2": 32.8, "shortest_and_mean_A": [2.75, 3.09]}], "Bader_charge_of_the_electrode's_nearer_half_e_per_nm2": -0.55, "outermost_non-metals'_mean_Bader_charges_e": {"O": -1.29}, "mean_moment_in_the_electrode's_first_plane_muB": 0.66, "search": "PET-MAD relaxed 192 structures, and DFT tried 4. In J/m² over the chosen one they had 0.00, 0.01, 0.02, 0.24 in r²SCAN+rVV10, roughly, and 0.00, 0.00, 0.01, 0.26 on PET-MAD."}}, "r²SCAN+rVV10_structure": {"formula": "O48Zr24Ni45", "cell_A": [[-3.504, 6.256, 0.0], [-7.305, 0.0, 0.0], [-1.421, 0.283, 28.215]], "only_these_atoms_are_printed": "those from 0.7 Å inside the outermost cations' planes to 3.7 Å outside", "atoms_x_y_z_A": "Ni -10.24 5.74 -2.92; Ni -9.03 3.65 -2.88; Ni -7.79 5.72 -2.80; Ni -3.02 1.53 -2.76; Ni -7.94 1.52 -2.70; Ni -6.62 3.63 -2.69; Ni -5.38 5.69 -2.63; Ni -4.11 3.66 -2.60; Ni -5.46 1.54 -2.54; O -7.91 4.45 -1.28; O -1.10 1.60 -0.83; O -3.39 4.21 -0.72; O -5.63 1.22 -0.58; O -5.56 5.36 -0.31; Zr -3.54 6.24 -0.15; Zr -3.86 0.02 -0.03; Zr -5.20 3.21 0.02; Zr -8.99 3.26 0.15; O -3.46 2.00 0.55; O -5.07 5.51 14.15; O -8.68 3.52 14.59; Zr -6.75 4.31 14.74; Zr -3.23 4.37 14.78; Zr -1.06 1.33 14.80; Zr -4.89 1.37 14.94; O -6.67 0.15 15.28; O -4.97 3.49 15.72; O -2.89 1.47 15.73; Ni -6.97 0.39 17.22; Ni -2.15 0.41 17.33; Ni -4.49 4.57 17.37; Ni -5.74 2.52 17.38; Ni -3.23 2.49 17.42; Ni -8.12 2.52 17.46; Ni -9.32 4.56 17.47; Ni -6.95 4.61 17.47; Ni -4.58 0.38 17.50"}}, "run_times": ["r²SCAN+rVV10 relaxation of the film's bulk crystal in VASP (12 atoms): 715 s on 32 vCPUs (AMD EPYC).", "r²SCAN+rVV10, PBEsol, LDA, RPBE, TASK band edges of the film's bulk crystal in VASP (12 atoms): 106 s on 32 vCPUs (AMD EPYC).", "HSE06 band edges of the film's bulk crystal in VASP (12 atoms): 2,530 s on 32 vCPUs (AMD EPYC).", "r²SCAN+rVV10 Berry phases and PBEsol optical permittivity of the film's bulk crystal in VASP (12 atoms): 964 s on 32 vCPUs (AMD EPYC).", "r²SCAN+rVV10 relaxation of an electrode's bulk crystal in VASP (4 atoms): 412 s on 16 vCPUs (AMD EPYC).", "search for an interface's structure with the learned potential PET-MAD, 2 runs (81 atoms): 352 to 558 s each on 32 vCPUs (AMD EPYC, Intel Xeon).", "first relaxation of a capacitor with the learned potential PET-MAD, 8 runs (93 to 117 atoms): 14 to 36 s each on 8 vCPUs (AMD EPYC, Intel Xeon).", "r²SCAN+rVV10 relaxation of a capacitor in VASP, with steps from PET-MAD, 9 runs (93 to 117 atoms): 3,224 to 10,134 s each on 32 vCPUs (AMD EPYC, Intel Xeon).", "r²SCAN+rVV10 single point of a capacitor in VASP, with Bader charges by critic2 (117 atoms): 3,240 s on 32 vCPUs (Intel Xeon).", "PBEsol, LDA, RPBE single points of a capacitor in VASP (117 atoms): 3,941 s on 32 vCPUs (AMD EPYC).", "PBEsol single point of a capacitor in VASP (117 atoms): 3,549 s on 32 vCPUs (Intel Xeon).", "single points of a capacitor in VASP, with no result: 3,558 s on 32 vCPUs (AMD EPYC).", "r²SCAN+rVV10 band edges and Berry phase of a crystal that repeats the film's middle in VASP (12 atoms): 179 s on 32 vCPUs (AMD EPYC)."]}